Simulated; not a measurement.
{"formula": "CsSnI3", "space_group": "Pnma", "property": "Mössbauer parameters", "of": {"nucleus": "119Sn"}, "method": {"name": "r²SCAN+rVV10", "program": "dft", "known_error": "In our tests its isomer shifts missed 27 measured ones by 0.12 mm/s on average, and its splittings were typically a quarter off, and too large for tin(II)."}, "notes": ["The parameters are for atoms at rest. Velocities are for the γ ray of 23.87 keV. The splitting has the sign of eQVzz, for the excited level's tabulated quadrupole moment Q of −132 mb (Stone, IAEA, INDC(NDS)-0833, 2021).", "The isomer shift is against CaSnO₃ or SnO₂, from the density at the nucleus by a straight line that is fitted to the measured shifts of 27 sites. How well it ranks similar crystals hasn't been tested.", "Spin–orbit coupling is left out, which can move the gradients at and beside Sn and I. In our tests it moved some heavy elements' by next to nothing, and Bi's in Bi₂Se₃ by over half.", "The remaining notes are on the crystal's structure and ground state.", "With spin–orbit coupling a gap in r²SCAN+rVV10 is usually too narrow, so it needn't be nearer the real one than the gap without."], "caution": "The crystal's structure or ground state is in some doubt; see the notes after the results.", "values": {"sites": {"Sn": {"isomer_shift_mm_per_s": 3.89, "quadrupole_splitting_mm_per_s": -0.07, "Vzz_1e21_V_per_m2": 0.81, "asymmetry": 0.67, "Vzz_axis": "at 74° to its shortest bond (to I)"}}}, "structure": {"cell": {"a": 8.816, "b": 12.326, "c": 8.381}, "sites": [["Cs", "4c", 0.07, 0.25, 0.526], ["Sn", "4a", 0, 0, 0], ["I", "4c", 0.0018, 0.25, 0.0623], ["I", "8d", 0.1992, 0.5311, 0.3055]], "relaxed_in": "r²SCAN+rVV10", "starting_structure": "a calculated one from the Materials Project"}, "ground_state": {"method": "r²SCAN+rVV10", "program": "dft", "energy_above_hull_meV_per_atom": 15, "magnetic_order": "none"}, "notes_on_the_results": {"notes": ["By Löwdin's projections, Sn's valence shell holds 1.92 s and 1.72 p electrons, of which the p orbital along the axis of Vzz holds 0.57 electrons, and the two across it 0.58 each on average. These counts move charge from anions to cations, so they compare only between sites with like neighbours, and to about 0.03 electron. In our tests an imbalance of under 0.2 electron followed the gradient poorly. In a few test crystals an s electron was worth about +3.6 mm/s of shift, and a p electron −0.4.", "The remaining notes are on the crystal's structure and ground state.", "The crystal's relaxation moved far from the starting structure.", "The crystal lies 15 meV per atom above another structure of this formula, a measured one (COD 4117956) in space group Pnma too but with its atoms arranged differently.", "The ground state's band edges weren't searched for again with spin–orbit coupling, so its gap with that may be too wide.", "At its size, the gap in r²SCAN+rVV10 is typically 20 to 40% too narrow, by our tests, and can be under half the real one."]}, "run_times": {"this_property": ["r²SCAN+rVV10 single point with electric field gradients (20 atoms, 54 k-points): 21 s on 16 vCPUs (AMD EPYC).", "r²SCAN+rVV10 single point (20 atoms, 54 k-points): 37 s on 16 vCPUs (AMD EPYC).", "Together these used 15 vCPU-minutes."]}}